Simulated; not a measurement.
{"formula": "V2FeB2", "space_group": "Immm", "property": "magnetic ordering temperature, exchange couplings and magnons", "method": {"name": "r²SCAN linear response, with a classical Monte Carlo", "program": "The DFT code and UppASD 6.0.2"}, "notes": ["The spins are turned slightly, with all the electrons free to relax, and the energy is mapped on E = −Σ J e·e over pairs of unit vectors, so a positive J favours parallel spins.", "The Curie–Weiss temperature is much rougher than an ordering temperature, and can have the wrong sign where couplings compete.", "A coupling's neighbours are the number of such pairs that an atom of its first site has, on average.", "The remaining notes are on the crystal's structure and ground state.", "r²SCAN puts the magnetic metals Cr, Fe and Co too low in energy beside many of their compounds, so one that has been made can seem unstable, most of all where that element is among its competing phases.", "r²SCAN can give a metal moments that are too large, or that the real one lacks, and can choose the wrong order."], "caution": "Some of these results are doubtful; see the notes after them.", "structure": {"cell": {"a": 3.047, "b": 4.547, "c": 6.788}, "sites": [["V", "4i", 0, 0, 0.2909], ["Fe", "2b", 0, 0.5, 0.5], ["B", "4g", 0, 0.3099, 0]], "relaxed_in": "r²SCAN", "starting_structure": "a guess, made by putting other elements into a known structure and scaling its cell"}, "values": {"curie_temperature_K": 351, "mean_field_temperature_K": 534, "curie_weiss_temperature_K": 534, "model_keeps_the_order": true, "magnon_bandwidth_meV": 211, "mean_spins_with_what_they_induce_μB": {"Fe": 1.99}, "chief_couplings": [{"pair": "Fe–Fe", "distance_Å": 3.05, "neighbours": 2, "J_meV": 27.1}, {"pair": "Fe–Fe", "distance_Å": 4.36, "neighbours": 8, "J_meV": 8.3}, {"pair": "Fe–Fe", "distance_Å": 4.55, "neighbours": 2, "J_meV": 11.1}, {"pair": "Fe–Fe", "distance_Å": 5.47, "neighbours": 4, "J_meV": 4.5}, {"pair": "Fe–Fe", "distance_Å": 6.13, "neighbours": 8, "J_meV": -1.0}, {"pair": "Fe–Fe", "distance_Å": 6.79, "neighbours": 2, "J_meV": 3.7}, {"pair": "Fe–Fe", "distance_Å": 7.77, "neighbours": 8, "J_meV": -2.3}]}, "ground_state": {"method": "r²SCAN", "program": "dft", "energy_above_hull_meV_per_atom": 126, "magnetic_order": "ferromagnetic"}, "notes_on_the_results": {"notes": ["In this calculation it is a metal.", "All of one atom's couplings add up to: Fe +138 meV. The model fades them out between 12 and 24 Å, and each sum is of the faded ones, though the chief couplings are given whole.", "This order isn't quite stable in the model, but cooling it in UppASD finds nothing that is lower by a thousandth of its energy.", "In one direction its order has next to no stiffness, since its layers or chains are hardly coupled or since couplings cancel, and a lone layer or chain of such spins never quite orders. So the Monte Carlo's figure is only an estimate: the temperature at which the order spreads across the finite sample that was simulated, or across one of its layers. Whether and where the real crystal orders would depend on its anisotropy and on quantum fluctuations, which are left out. Couplings that oppose this order cancel 32% of those that favour it. The Monte Carlo's figure is sensitive to errors in that share.", "The magnons are from linear spin-wave theory without anisotropy, and some spins twist almost freely, at least in one direction, so no stiffness is given for the long waves. The higher magnons would be broadened by the electrons' spin flips.", "The response is on a k-mesh of 2,592 points, with a smearing of 0.1 eV.", "A metal's distant couplings converge slowly. In our test on 142 metals of up to 16 atoms, by the force theorem, a k-mesh 1.5 times as fine, with the couplings faded out by 36 Å, changed the mean-field temperature by a median 1%. It changed those stiffnesses and magnon speeds that we would give as values by a median 3%, and one in ten by over 14%, and it reversed the order's stability against small turns in 9 of the metals.", "The remaining notes are on the crystal's structure and ground state.", "Another structure of this formula, one from Alexandria in space group P4/mbm, lies 75 meV per atom below the crystal."]}, "run_times": {"this_property": ["r²SCAN single point (5 atoms, 288 k-points, spin-polarised, light settings): 7 s on 4 vCPUs (AMD EPYC).", "r²SCAN single point with exchange couplings (5 atoms, 2,592 k-points, spin-polarised): 16 min on 4 vCPUs (Intel Xeon).", "UppASD, classical Heisenberg Monte Carlo temperature scan with the model's ground state and spin waves (1 spin and 617 couplings per cell, supercells of some thousands of spins): 5.0 min on 4 vCPUs (AMD EPYC).", "Together these used 83 vCPU-minutes."]}}